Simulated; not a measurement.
{"formula": "KAu4Sn6", "space_group": "Fddd", "property": "electric field gradients and quadrupole couplings", "method": {"name": "r²SCAN", "program": "dft", "known_error": "These runs use's own PAW data, which differ from the ground state's."}, "notes": ["The gradients are for atoms at rest. Vzz is the tensor's principal value of largest size. A coupling is the size of eQVzz/h, for the isotope's tabulated quadrupole moment Q (Stone, IAEA, INDC(NDS)-0833, 2021). A site's number counts its element's sites in the structure's order.", "Spin–orbit coupling is left out, which can move the gradients at and beside Au and Sn. In our tests it moved some heavy elements' by next to nothing, and Bi's in Bi₂Se₃ by over half."], "caution": "Some of these results are doubtful; see the notes after them.", "values": {"sites": {"K": {"Vzz_1e21_V_per_m2": 0.88, "asymmetry": 0.08, "isotope": "39K", "quadrupole_coupling_size_MHz": 1.28, "highest_NQR_line_MHz": 0.64}, "Au1": {"Vzz_1e21_V_per_m2": 10.9, "asymmetry": 0.15, "Vzz_axis": "at 83° to its shortest bond (to Sn)", "isotope": "197Au", "quadrupole_coupling_size_MHz": 145, "highest_NQR_line_MHz": 72.6}, "Au2": {"Vzz_1e21_V_per_m2": 6.97, "asymmetry": 0.33, "Vzz_axis": "along b", "isotope": "197Au", "quadrupole_coupling_size_MHz": 92.2, "highest_NQR_line_MHz": 46.9}, "Sn1": {"Vzz_1e21_V_per_m2": 12.5, "asymmetry": 0.27}, "Sn2": {"Vzz_1e21_V_per_m2": -8.42, "asymmetry": 0.22}}}, "structure": {"origin_choice": 2, "cell": {"a": 8.818, "b": 10.097, "c": 24.395}, "sites": [["K", "8a", 0.125, 0.125, 0.125], ["Au", "16g", 0.125, 0.125, 0.3182], ["Au", "16g", 0.125, 0.125, 0.4383], ["Sn", "16f", 0.125, 0.4784, 0.125], ["Sn", "32h", 0.1224, 0.3732, 0.2589]], "relaxed_in": "r²SCAN", "starting_structure": "a measured one from the Crystallography Open Database"}, "ground_state": {"method": "r²SCAN", "program": "dft", "energy_above_hull_meV_per_atom": 0, "magnetic_order": "none"}, "notes_on_the_results": {"notes": ["By Löwdin's projections in the DFT code, Au1's d orbitals hold 9.64 electrons, and dxy + dx²−y² − (dxz + dyz)/2 − dz² is −0.07, with z along the axis of Vzz; Au2's d orbitals hold 9.62 electrons, and dxy + dx²−y² − (dxz + dyz)/2 − dz² is −0.02, with z along the axis of Vzz. These counts move charge from anions to cations, so they compare only between sites with like neighbours, and to about 0.03 electron. A positive imbalance makes Vzz more positive, but uneven p orbitals, which aren't counted, often outweigh it.", "The gradient at Au1 and Au2 is less sure than the known error says. Those of linear gold(I) were 11 to 38% too small, and those of square-planar gold(III) up to 1.9 mm/s off, most of all where the measured one is near zero.", "At K, Sn1 and Sn2, a coarser mesh of k-points may change the gradient by up to a quarter, or by 0.04 × 10²¹ V/m² where it is small."]}, "run_times": {"this_property": ["r²SCAN single point with electric field gradients (22 atoms, 384 k-points): 44 s on 16 vCPUs (Intel Xeon).", "r²SCAN single point with electric field gradients on a coarser k-mesh as a check (22 atoms, 189 k-points): 2.1 min on 4 vCPUs (Intel Xeon).", "r²SCAN single point (22 atoms, 189 k-points): 31 s on 16 vCPUs (AMD EPYC).", "Together these used 29 vCPU-minutes."]}}